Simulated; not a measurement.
{"material": "amorphous SiO₂/largely crystalline HfO₂ with an oxide layer of Ra, at 3.6×10¹⁴ cations/cm²", "family": "thinner and thicker dipole layers between amorphous silica and largely crystalline hafnia", "design": {"dopant": "Ra", "codopant": null, "share": 50, "cations": 4}, "added_cations_1e14_per_cm2": {"Ra": 3.63}, "method": "Learned potentials made this structure. NEP89 quenched the two films, and PET-MAD relaxed them, and then, with every mass set to 25 u, melted the middle of the stack at 5000 K, held it at 3200 K for 4.5 ps, cooled it to 1400 K in 9 ps and then to 100 K, and relaxed it. r²SCAN at 500 eV (PAW, Γ point, dipole correction) then relaxed it for up to 12 steps, towards 0.12 eV/Å. Atoms tagged 0 stayed where the potentials put them, and those tagged 2 moved as one body. The undoped stacks' and crystalline oxides' values were calculated beforehand in the DFT code, with the same PAW files. A threshold shift is the vacuum step of a blank, which is the same stack with a layer of HfO₂, less this stack's. The blank's layer has as many cations as this one. What HSE06 adds to the blank is taken from a blank with eight. No cell was tested for whether bonds still join the silica to the hafnia.", "check_against_measurements": "At this dose the method failed its check. With La, Al and Y, mean shifts from the blank were 0.165 V off, where predicting no shift gives 0.166, though the three came out in the measured order. From the stack with no layer, which wasn't the check's zero, they were 0.05 V off. The measured values were interpolated or scaled from other doses, and the other elements and quantities are unchecked at this one. No measured shift was compared for Ra.", "limits": "There is no silicon channel, gate metal or fixed charge, and the layer was put at the interface by hand. The potentials have no explicit long-range electrostatics. PET-MAD's energies favour large dipoles more than r²SCAN's do, so it probably exaggerates differences between layers. The slab's free faces can set its gap. The melt's height is fixed by an assumed volume for each oxide, which the added thickness mostly repeats.", "note": "This is one small glass. Its step scatters from glass to glass by 0.6 to 1.2 V, depending on the layer, so only the mean of many is a prediction. A state's shares are as the DFT code divides it among the atoms, and another division would give other shares.", "zero_of_the_shifts": "The blank only adds HfO₂ to HfO₂, which should shift nothing, yet its vacuum step lies 0.21 ± 0.05 V from that of the stack with no layer, for an unknown cause. So the zero of these shifts is unsure by about that much, and those from the blank were mostly more negative than the measured ones.", "threshold_shift_of_all_cells_V": {"mean": -0.875, "standard_error": 0.082, "cells": 128, "mean_from_the_stack_with_no_layer": -0.662}, "r2SCAN": {"vacuum_step_hafnia_less_silica_eV": -0.924, "slab_gap_eV": 4.082, "highest_filled_state_shares": {"Si": 0.0, "O": 0.94, "Hf": 0.05, "Ra": 0.01}, "lowest_empty_state_shares": {"Si": 0.0, "O": 0.39, "Hf": 0.6, "Ra": 0.0}, "threshold_shift_V": -0.432, "largest_force_left_eV_per_angstrom": 0.075, "dopants": {"Ra": {"effective_coordination_number": 6.13, "oxygen_bond_angstrom": 2.798, "share_of_its_oxygens_on_Si": 0.28, "share_of_its_oxygens_on_Hf": 0.84}}, "Si_O_Si_bridges": 45, "oxygens_on_one_Si": 6, "O_O_bonds": 0}, "structure_from_the_learned_potentials": {"cell_angstrom": [10.5, 10.5, 29.0], "elements": "Si Si O O O O Si Si O Si Si Si O O Si O O O O O Si Si Si O Si Si O O Si Si O Si O O O O O Si Si O O O O O O O O O O O Si O Si O O O Si O O O Si O O O O O O O O Si Si O O O O O O O O Hf Hf O Hf Hf O O Hf O O Hf Hf O O O Hf O O O O O O O Hf O O Hf Hf Hf Hf O O Hf Hf O O O Hf Hf O O O O O O Hf O O Hf Hf O O O O Hf O O Hf O O O Hf O Hf O O O O Ra O Ra Ra Ra", "tags": "01010001011101111101010101100000111011110001101110110101101000011001101012222211222222211221121212121111111222211221222111212212121221111122111111111111", "positions_angstrom": [[0.085, 1.847, 6.535], [1.499, 8.695, 9.58], [5.733, 1.923, 9.197], [1.482, 4.283, 11.521], [9.48, 2.924, 5.904], [9.494, 8.159, 6.475], [8.336, 3.964, 6.53], [0.817, 9.546, 12.386], [6.788, 7.422, 6.245], [3.128, 4.124, 11.425], [6.93, 0.908, 9.737], [3.322, 9.831, 11.373], [6.843, 3.628, 5.956], [3.539, 8.294, 11.814], [3.931, 6.798, 12.251], [3.695, 3.575, 12.786], [3.661, 5.68, 11.149], [10.044, 10.452, 12.776], [8.656, 5.58, 6.426], [8.126, 7.013, 13.198], [0.212, 9.227, 6.826], [0.013, 3.686, 11.785], [4.4, 2.756, 8.802], [0.19, 6.298, 13.557], [8.275, 7.118, 6.907], [6.886, 8.175, 9.412], [2.646, 9.812, 9.92], [4.267, 8.167, 5.463], [3.259, 9.254, 6.214], [3.869, 7.798, 8.582], [1.657, 8.867, 6.102], [5.261, 3.991, 6.217], [5.753, 0.712, 13.852], [7.349, 7.562, 10.838], [1.184, 8.661, 13.715], [4.216, 2.88, 5.592], [5.491, 6.801, 12.752], [6.035, 0.162, 12.418], [6.874, 7.599, 12.351], [3.574, 3.295, 10.087], [1.594, 2.156, 5.986], [10.28, 0.24, 6.339], [2.362, 7.375, 9.01], [5.228, 7.944, 9.536], [2.154, 10.498, 12.309], [8.092, 7.309, 8.527], [8.363, 1.464, 9.323], [4.668, 0.134, 11.503], [8.667, 5.103, 14.796], [3.715, 9.208, 7.784], [9.166, 5.784, 13.448], [6.952, 9.81, 9.256], [5.203, 6.975, 6.142], [9.323, 4.693, 12.277], [8.313, 3.641, 8.111], [0.152, 2.506, 12.929], [10.239, 1.213, 13.837], [0.012, 2.103, 8.136], [0.692, 8.618, 11.042], [4.516, 6.73, 7.582], [3.172, 1.799, 6.263], [5.078, 5.465, 5.517], [3.427, 1.845, 7.874], [2.893, 6.542, 13.514], [9.933, 3.266, 10.361], [3.462, 0.288, 5.706], [4.916, 3.97, 7.829], [6.633, 9.144, 12.75], [7.005, 0.912, 11.377], [9.313, 2.744, 9.004], [1.453, 7.079, 14.084], [0.502, 9.185, 8.444], [0.852, 0.741, 14.962], [4.374, 4.341, 21.724], [1.898, 2.586, 23.482], [4.707, 6.09, 23.535], [9.957, 2.583, 23.536], [1.898, 6.088, 23.482], [8.496, 9.7, 19.89], [7.172, 4.241, 19.443], [3.264, 9.587, 22.009], [7.147, 9.589, 23.48], [5.852, 7.836, 23.11], [0.6, 4.333, 23.111], [4.374, 0.838, 21.725], [1.847, 7.838, 21.523], [0.6, 7.834, 23.11], [5.366, 0.629, 17.089], [10.195, 3.056, 16.442], [0.603, 0.834, 23.111], [8.515, 9.586, 22.008], [7.913, 7.875, 17.87], [5.247, 7.824, 17.665], [9.627, 0.835, 21.724], [8.379, 3.371, 15.609], [7.097, 7.834, 21.523], [5.582, 5.473, 19.058], [1.898, 9.586, 23.482], [5.988, 9.631, 19.24], [7.148, 6.089, 23.483], [0.725, 9.549, 19.522], [3.27, 9.66, 19.746], [5.888, 2.529, 17.142], [3.141, 6.198, 19.943], [7.6, 3.869, 17.452], [1.976, 7.827, 19.439], [3.713, 4.359, 19.045], [3.263, 6.09, 22.009], [5.85, 0.837, 23.111], [4.706, 9.587, 23.535], [7.145, 2.586, 23.48], [6.58, 7.534, 19.231], [9.631, 8.695, 18.534], [9.958, 6.084, 23.533], [1.847, 4.337, 21.525], [5.93, 2.516, 19.198], [8.514, 2.584, 22.01], [8.514, 6.085, 22.008], [4.704, 2.59, 23.537], [0.228, 1.746, 18.832], [4.314, 3.598, 17.146], [2.379, 4.998, 17.847], [9.624, 4.333, 21.725], [8.354, 2.598, 19.944], [3.264, 2.589, 22.008], [7.097, 0.836, 21.524], [0.245, 7.091, 18.824], [5.849, 4.338, 23.112], [10.314, 1.169, 17.005], [7.094, 4.338, 21.526], [8.898, 1.493, 14.697], [1.847, 0.839, 21.524], [9.625, 7.836, 21.721], [4.34, 9.562, 17.892], [1.968, 0.464, 17.369], [10.2, 9.523, 16.784], [7.272, 0.789, 19.396], [2.996, 2.563, 19.784], [4.376, 7.839, 21.722], [9.957, 9.584, 23.535], [1.843, 0.799, 19.42], [8.103, 6.025, 19.84], [1.788, 9.32, 16.007], [8.252, 0.954, 17.57], [1.593, 7.222, 15.655], [6.494, 2.861, 15.296], [2.604, 8.345, 17.63], [3.572, 1.865, 14.561], [3.678, 9.569, 15.699], [7.212, 9.727, 15.552], [0.111, 4.454, 18.771], [4.069, 6.065, 16.092]]}, "structure_after_r2SCAN": {"cell_angstrom": [10.5, 10.5, 29.0], "elements": "Si Si O O O O Si Si O Si Si Si O O Si O O O O O Si Si Si O Si Si O O Si Si O Si O O O O O Si Si O O O O O O O O O O O Si O Si O O O Si O O O Si O O O O O O O O Si Si O O O O O O O O Hf Hf O Hf Hf O O Hf O O Hf Hf O O O Hf O O O O O O O Hf O O Hf Hf Hf Hf O O Hf Hf O O O Hf Hf O O O O O O Hf O O Hf Hf O O O O Hf O O Hf O O O Hf O Hf O O O O Ra O Ra Ra Ra", "tags": "01010001011101111101010101100000111011110001101110110101101000011001101012222211222222211221121212121111111222211221222111212212121221111122111111111111", "positions_angstrom": [[0.085, 1.847, 6.535], [1.511, 8.722, 9.598], [5.733, 1.923, 9.197], [1.492, 4.296, 11.41], [9.48, 2.924, 5.904], [9.494, 8.159, 6.475], [8.336, 3.964, 6.53], [0.873, 9.653, 12.411], [6.788, 7.422, 6.245], [3.135, 4.125, 11.426], [6.938, 0.894, 9.704], [3.374, 9.829, 11.388], [6.843, 3.628, 5.956], [3.529, 8.286, 11.836], [3.954, 6.819, 12.343], [3.649, 3.499, 12.764], [3.684, 5.688, 11.252], [10.151, 10.585, 12.905], [8.656, 5.58, 6.426], [8.186, 7.045, 13.209], [0.212, 9.227, 6.826], [0.045, 3.718, 11.786], [4.4, 2.756, 8.802], [0.258, 6.376, 13.724], [8.275, 7.118, 6.907], [6.884, 8.185, 9.418], [2.704, 9.795, 9.921], [4.267, 8.167, 5.463], [3.259, 9.254, 6.214], [3.869, 7.798, 8.582], [1.657, 8.867, 6.102], [5.261, 3.991, 6.217], [5.892, 0.878, 13.812], [7.342, 7.656, 10.872], [1.257, 8.753, 13.711], [4.216, 2.88, 5.592], [5.531, 6.861, 12.795], [6.118, 0.186, 12.433], [6.919, 7.659, 12.41], [3.598, 3.335, 10.065], [1.594, 2.156, 5.986], [10.28, 0.24, 6.339], [2.362, 7.375, 9.01], [5.231, 7.938, 9.528], [2.225, 10.568, 12.281], [8.092, 7.309, 8.527], [8.359, 1.446, 9.241], [4.757, 0.062, 11.523], [8.719, 5.137, 14.817], [3.715, 9.208, 7.784], [9.249, 5.845, 13.49], [6.934, 9.809, 9.187], [5.203, 6.975, 6.142], [9.438, 4.812, 12.271], [8.313, 3.641, 8.111], [0.22, 2.617, 13.0], [10.408, 1.338, 13.97], [0.012, 2.103, 8.136], [0.69, 8.732, 11.054], [4.516, 6.73, 7.582], [3.172, 1.799, 6.263], [5.078, 5.465, 5.517], [3.427, 1.845, 7.874], [2.95, 6.608, 13.644], [9.871, 3.215, 10.413], [3.462, 0.288, 5.706], [4.916, 3.97, 7.829], [6.713, 9.193, 12.876], [7.074, 0.872, 11.331], [9.313, 2.744, 9.004], [1.519, 7.218, 14.186], [0.502, 9.185, 8.444], [1.062, 0.876, 15.058], [4.502, 4.604, 21.961], [2.026, 2.849, 23.718], [4.835, 6.354, 23.772], [10.084, 2.846, 23.773], [2.026, 6.351, 23.719], [8.617, 9.929, 20.125], [7.299, 4.531, 19.666], [3.392, 9.85, 22.246], [7.274, 9.852, 23.717], [5.98, 8.1, 23.347], [0.728, 4.596, 23.348], [4.502, 1.102, 21.962], [1.974, 8.101, 21.76], [0.727, 8.097, 23.347], [5.383, 0.907, 17.277], [10.357, 3.267, 16.673], [0.73, 1.097, 23.348], [8.643, 9.85, 22.245], [8.045, 8.159, 18.069], [5.371, 8.099, 17.897], [9.754, 1.098, 21.96], [8.539, 3.518, 15.851], [7.225, 8.097, 21.76], [5.722, 5.755, 19.307], [2.026, 9.849, 23.718], [6.105, 9.936, 19.448], [7.276, 6.352, 23.72], [0.858, 9.795, 19.758], [3.396, 9.908, 19.966], [6.007, 2.78, 17.382], [3.272, 6.463, 20.186], [7.736, 4.125, 17.662], [2.097, 8.066, 19.657], [3.844, 4.627, 19.26], [3.391, 6.353, 22.246], [5.977, 1.1, 23.348], [4.834, 9.85, 23.772], [7.272, 2.849, 23.717], [6.714, 7.843, 19.424], [9.774, 8.937, 18.757], [10.085, 6.348, 23.77], [1.974, 4.6, 21.762], [6.078, 2.76, 19.424], [8.641, 2.847, 22.246], [8.642, 6.348, 22.245], [4.832, 2.853, 23.774], [0.346, 1.946, 19.057], [4.52, 3.961, 17.355], [2.482, 5.224, 18.11], [9.752, 4.596, 21.962], [8.488, 2.867, 20.184], [3.392, 2.852, 22.245], [7.224, 1.099, 21.761], [0.371, 7.335, 19.06], [5.977, 4.601, 23.349], [10.486, 1.385, 17.219], [7.222, 4.601, 21.762], [9.135, 1.637, 14.929], [1.975, 1.102, 21.761], [9.753, 8.099, 21.958], [4.442, 9.819, 18.095], [2.11, 0.697, 17.577], [10.36, 9.752, 17.006], [7.44, 1.055, 19.632], [3.113, 2.824, 20.012], [4.503, 8.102, 21.959], [10.084, 9.847, 23.772], [1.976, 1.05, 19.642], [8.25, 6.286, 20.073], [1.904, 9.518, 16.174], [8.4, 1.196, 17.797], [1.672, 7.461, 15.751], [6.711, 2.843, 15.545], [2.705, 8.569, 17.829], [3.766, 1.997, 14.749], [3.798, 9.731, 15.876], [7.307, 10.103, 15.687], [0.202, 4.654, 19.107], [4.113, 6.427, 16.32]]}, "run_times": ["melt and quench of 2 cells with the learned potential PET-MAD, 64 runs (152 atoms): 1,861 to 4,522 s each on 4 vCPUs (AMD EPYC, Intel Xeon).", "r²SCAN relaxation, 128 runs (152 atoms): 225 to 1,373 s each on 16 vCPUs (AMD EPYC, Intel Xeon).", "HSE06 single point, 4 runs (152 atoms): 377 to 443 s each on 16 vCPUs (AMD EPYC)."]}